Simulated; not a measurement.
{"material": "amorphous Ge₃₇As₃₀S₃₃", "family": "infrared chalcogenide glasses", "design": {"base": "S", "second": "Ge", "second_percent": 37, "third": "As", "third_percent": 30, "fourth": null, "fourth_percent": 0}, "nominal_atomic_percent": {"As": 30.0, "Ge": 37.0, "S": 33.0}, "method": "One cell of this glass, which learned potentials quenched from the melt and DFT then relaxed. One cell's values scatter about the glass's. The melts were cooled under a load, which was chosen to bring six trial glasses near their measured densities. So fast a quench leaves more disorder than a real glass has, and the composition may really crystallise or unmix. VASP then calculated the cells in r²SCAN+rVV10 at one k-point, without spin. A cell counts as relaxed if no force is over 0.15 eV/Å. A learned potential proposes how the ions follow a strain or a field, and directions in which it slides are pinned. That can leave one cell's modulus a fifth too high. The moduli are Voigt's averages, an upper bound. Neighbours are counted within 0.4 Å of the sum of their covalent radii but not across four-membered rings, and their means are over the atoms. The mean bond length averages each kind of bond's median. The formation energy is from the elements' crystals and molecules, whose runs had their own cutoff and k-meshes, with no correction. The electrons' responses are plain r²SCAN's. The spectrum is of independent electrons on a finer mesh, with the empty bands raised by HSE06's shift. Tauc's line is fitted where α is 100,000 to 400,000 per cm. The index is at 1550 nm, from that spectrum alone. The index leaves out the defects' absorption, below the Tauc gap or under 0.25 eV in r²SCAN. A nearly gapless cell's index can be a fifth from the others'.", "check_against_measurements": {"summary": "Against measurements on chalcogenide films and glasses, this method's mean error, and its root-mean-square error in a change, were: density 3% low and 4% (32 cases, and 1 with no value); Young's modulus 14% low and 20% (32 cases); index 7% high and 11% (18 cases); dielectric constant κ 4% high and 24% (8 cases, and 2 with no value); Tauc gap 22% low and 29% (27 cases). Over amorphous materials of all sorts, they were 1% high and 2% for 50 bond lengths, and 1% high and 13% for 53 coordination numbers. Between like materials the Tauc gap did no better than predicting no change. There were too few cases to judge dielectric constant κ. No formation energy or thermal conductivity was compared.", "properties": {"density": {"bar": "met", "least_change_taken_as_resolved": "10%"}, "Young's modulus": {"bar": "missed, with an error in a change of 20%, against a bar of 13% and 44% for predicting no change", "least_change_taken_as_resolved": "22%"}, "refractive index": {"bar": "missed, with an error in a change of 11%, against a bar of 3.5% and 22% for predicting no change", "least_change_taken_as_resolved": "13%"}, "mean bond length": {"bar": "missed, with an error in a change of 2.7% among films, against a bar of 2% and 22% for predicting no change", "least_change_taken_as_resolved": "4%"}, "mean coordination number": {"bar": "missed, with an error in a change of 13% (15% among films), against a bar of 10% and 69% for predicting no change", "least_change_taken_as_resolved": "17%"}}, "failed": {"Tauc gap, between like materials": "an error in a change of 29%, against a bar of 9% and 24% for predicting no change"}}, "atoms_in_the_cell": {"As": 30, "Ge": 37, "S": 33}, "density_g_per_cm3": 4.093, "youngs_modulus_gpa": 36.674, "mean_coordination": 3.02, "mean_bond_length_angstrom": 2.388, "formation_energy_ev_per_atom": -0.079, "static_dielectric_constant": 13.183, "refractive_index": 3.234, "tauc_gap_ev": 1.267, "bulk_modulus_gpa": 25.596, "shear_modulus_gpa": 14.539, "electronic_dielectric_constant": 9.492, "hse06_gap_between_levels_at_gamma_ev": 1.031, "failures": [], "structure_from_the_learned_potential": {"cubic_cell_side_angstrom": 13.479, "positions_angstrom": {"As": [[2.623, 7.12, 9.09], [0.535, 10.638, 10.383], [0.401, 5.406, 1.581], [4.788, 9.114, 2.75], [11.746, 7.283, 9.122], [2.84, 2.771, 3.378], [5.087, 11.19, 4.109], [12.602, 3.165, 4.331], [10.038, 7.099, 1.045], [10.035, 1.326, 11.196], [5.281, 12.526, 2.009], [7.858, 6.07, 1.66], [1.123, 4.578, 3.851], [7.486, 9.412, 0.277], [10.735, 7.743, 5.004], [2.803, 12.822, 1.998], [11.99, 0.665, 7.028], [11.844, 11.532, 9.478], [3.655, 10.674, 7.651], [5.23, 10.431, 0.688], [0.787, 3.423, 7.413], [1.721, 10.93, 0.786], [4.792, 7.827, 10.057], [0.443, 1.61, 5.703], [12.493, 1.356, 10.701], [2.621, 11.631, 4.189], [11.382, 5.232, 1.96], [5.47, 9.058, 8.052], [8.167, 9.97, 2.584], [2.357, 9.63, 2.782]], "Ge": [[3.3, 10.189, 12.382], [11.541, 11.943, 1.611], [4.815, 5.4, 9.064], [1.969, 6.133, 11.282], [6.637, 3.689, 6.196], [0.696, 3.116, 0.602], [12.961, 3.386, 12.001], [13.012, 8.507, 10.923], [6.985, 1.437, 10.224], [9.104, 12.158, 2.068], [13.134, 8.102, 5.687], [10.366, 8.767, 2.788], [9.47, 3.528, 10.283], [8.395, 11.239, 12.35], [8.52, 3.794, 2.757], [10.093, 9.759, 6.127], [1.501, 7.491, 4.004], [3.669, 12.521, 9.23], [11.012, 4.009, 13.361], [7.867, 11.902, 7.056], [7.273, 10.476, 9.016], [12.3, 2.529, 8.579], [3.061, 3.338, 1.019], [6.373, 2.505, 13.131], [6.673, 6.72, 12.89], [6.949, 6.878, 3.94], [2.318, 0.889, 12.076], [9.447, 13.012, 5.468], [5.397, 0.647, 8.429], [2.346, 1.996, 8.581], [3.693, 5.274, 12.997], [5.091, 3.634, 4.023], [12.606, 1.949, 2.135], [1.64, 9.505, 8.439], [10.795, 9.511, 8.501], [10.81, 11.017, 11.647], [3.707, 5.75, 5.684]], "S": [[8.821, 8.986, 9.56], [4.14, 2.113, 7.255], [8.991, 0.423, 9.428], [7.44, 3.569, 9.372], [6.065, 13.088, 6.522], [3.714, 12.474, 11.535], [0.113, 10.03, 6.815], [6.714, 11.569, 10.903], [11.037, 11.514, 5.045], [4.815, 5.845, 3.503], [8.114, 4.948, 4.828], [7.877, 9.986, 5.829], [3.196, 2.444, 10.582], [12.912, 13.284, 2.778], [9.339, 4.864, 12.121], [8.316, 0.082, 3.6], [12.019, 12.398, 12.958], [4.151, 1.605, 0.08], [10.765, 4.139, 8.559], [5.774, 5.847, 6.923], [10.724, 1.951, 0.876], [8.203, 13.037, 0.199], [3.092, 7.986, 5.627], [4.489, 7.187, 0.312], [10.259, 1.536, 5.911], [1.634, 13.345, 8.677], [11.196, 8.894, 12.181], [12.231, 9.884, 2.142], [5.61, 4.508, 12.085], [6.38, 2.838, 2.312], [0.328, 4.802, 10.492], [0.859, 7.624, 12.531], [13.113, 6.639, 7.438]]}}, "structure_relaxed_by_dft": {"cubic_cell_side_angstrom": 13.446, "positions_angstrom": {"As": [[2.611, 7.175, 9.091], [0.451, 10.667, 10.364], [0.543, 5.403, 1.522], [4.687, 9.152, 2.8], [11.718, 7.255, 9.102], [2.93, 2.705, 3.353], [4.948, 11.264, 4.13], [12.567, 3.21, 4.275], [10.049, 7.062, 1.023], [10.041, 1.379, 11.262], [5.228, 12.559, 1.989], [7.953, 5.925, 1.691], [1.2, 4.517, 3.805], [7.411, 9.363, 0.323], [10.692, 7.669, 4.987], [2.729, 12.862, 1.828], [12.064, 0.626, 6.976], [11.754, 11.499, 9.426], [3.592, 10.685, 7.588], [5.183, 10.42, 0.716], [0.817, 3.472, 7.352], [1.671, 10.895, 0.716], [4.781, 7.88, 10.019], [0.493, 1.656, 5.631], [12.473, 1.356, 10.667], [2.497, 11.8, 4.116], [11.505, 5.267, 1.929], [5.406, 9.046, 7.943], [8.12, 9.913, 2.624], [2.24, 9.691, 2.803]], "Ge": [[3.269, 10.098, 12.367], [11.486, 11.905, 1.629], [4.707, 5.424, 9.015], [1.953, 6.143, 11.299], [6.608, 3.636, 6.244], [0.774, 3.072, 0.573], [12.971, 3.391, 11.955], [12.938, 8.507, 10.922], [6.862, 1.504, 10.233], [9.041, 12.123, 2.071], [13.11, 8.082, 5.648], [10.31, 8.712, 2.783], [9.516, 3.533, 10.231], [8.293, 11.18, 12.306], [8.542, 3.606, 2.878], [10.03, 9.675, 6.105], [1.537, 7.484, 3.99], [3.602, 12.482, 9.22], [11.047, 4.042, 13.305], [7.828, 11.862, 7.046], [7.208, 10.425, 8.983], [12.32, 2.52, 8.52], [3.174, 3.292, 0.996], [6.449, 2.509, 12.771], [6.795, 6.676, 12.905], [7.088, 6.816, 3.963], [2.309, 0.929, 12.131], [9.421, 12.954, 5.482], [5.342, 0.627, 8.429], [2.309, 2.02, 8.558], [3.75, 5.252, 12.93], [5.133, 3.63, 4.102], [12.591, 1.951, 2.098], [1.59, 9.527, 8.436], [10.727, 9.448, 8.464], [10.698, 10.984, 11.609], [3.756, 5.799, 5.709]], "S": [[8.764, 8.942, 9.566], [4.133, 2.133, 7.266], [8.824, 0.314, 9.673], [7.489, 3.543, 9.311], [6.04, 13.094, 6.507], [3.571, 12.39, 11.501], [0.087, 10.029, 6.776], [6.546, 11.409, 10.899], [11.001, 11.446, 5.051], [4.899, 5.853, 3.547], [8.161, 4.847, 4.93], [7.821, 9.903, 5.832], [3.169, 2.438, 10.559], [12.88, 13.254, 2.772], [9.385, 4.907, 12.045], [8.281, 0.094, 3.62], [11.947, 12.334, 12.924], [4.287, 1.581, 13.441], [10.788, 4.147, 8.495], [5.839, 5.851, 6.983], [10.691, 1.983, 0.842], [8.143, 12.999, 0.187], [3.128, 8.067, 5.579], [4.583, 7.135, 0.307], [10.246, 1.495, 6.008], [1.598, 13.332, 8.593], [11.09, 8.854, 12.153], [12.185, 9.837, 2.172], [5.594, 4.531, 11.85], [6.393, 2.734, 2.471], [0.359, 4.803, 10.431], [0.768, 7.592, 12.55], [13.116, 6.632, 7.43]]}}, "run_times": ["melt and quench on a learned NEP in LAMMPS, and an anneal on PET-MAD-S 1.6, 6 runs (100 atoms): 981 to 1,513 s each on 4 vCPUs (Intel Xeon).", "r²SCAN+rVV10 relaxation in VASP, 6 runs (100 atoms): 292 to 1,403 s each on 16 vCPUs (AMD EPYC, Intel Xeon).", "r²SCAN response to a field in VASP, 4 runs (100 atoms): 2,047 to 2,653 s each on 16 vCPUs (AMD EPYC).", "r²SCAN+rVV10 force constants in VASP, 4 runs (100 atoms): 372 to 777 s each on 16 vCPUs (AMD EPYC, Intel Xeon).", "r²SCAN+rVV10 elastic constants in VASP, 6 runs (100 atoms): 642 to 2,442 s each on 16 vCPUs (AMD EPYC).", "HSE06 levels in VASP, 4 runs (100 atoms): 143 to 201 s each on 16 vCPUs (AMD EPYC).", "r²SCAN optical spectrum in VASP, 4 runs (100 atoms): 435 to 1,002 s each on 16 vCPUs (AMD EPYC)."]}